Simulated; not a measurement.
{"formula": "Sr2Ni4InGe3", "space_group": "P-4m2", "property": "relaxed structure and formation energy", "method": {"name": "r²SCAN", "program": "dft", "known_error": "On alloys and other crystals with few anions or none in our tests, it missed measured formation enthalpies by 0.05 eV per atom and volumes by 1.5% on average. Its competing phases and elements may have used any of our builds. Put on one zero, their energies agreed within 0.13 meV per atom in nine of ten, but about one magnetic run in fifty ended in another state."}, "notes": ["A learned potential took the relaxation's first steps, and DFT finished it. No distortion of lower symmetry was looked for, except any that an order of spins or orbitals brings, so the crystal may be unstable against one.", "The hull is built from a list of measured and predicted phases of these elements, in the same method. Most of those were relaxed by a learned potential and then loosely by DFT, which in a few left the potential's cell as it was.", "In our tests the cohesive energies of 22 transition metals missed by 0.4 eV per atom on average, and a compound carries its elements' errors in proportion.", "The states at the Fermi level are averaged over about 0.1 eV.", "A label such as Ni1 counts that element's sites, in the structure's order.", "Our list of phases has no other structure of this formula, so none was compared."], "structure": {"cell": {"a": 4.262, "c": 9.925}, "sites": [["Sr", "2g", 0, 0.5, 0.2402], ["Ni", "1a", 0, 0, 0], ["Ni", "1b", 0.5, 0.5, 0], ["Ni", "2g", 0, 0.5, 0.6416], ["In", "1c", 0.5, 0.5, 0.5], ["Ge", "1d", 0, 0, 0.5], ["Ge", "2g", 0, 0.5, 0.886]], "relaxed_in": "r²SCAN", "before_relaxation": {"source": "a calculated one from the Alexandria database", "space_group": "P-4m2", "cell": {"a": 4.305, "c": 10.01}, "sites": [["Sr", "2g", 0, 0.5, 0.2395], ["Ni", "1a", 0, 0, 0], ["Ni", "1b", 0.5, 0.5, 0], ["Ni", "2g", 0, 0.5, 0.6427], ["In", "1c", 0.5, 0.5, 0.5], ["Ge", "1d", 0, 0, 0.5], ["Ge", "2g", 0, 0.5, 0.8862]]}}, "values": {"formation_energy_eV_per_atom": -0.421, "energy_above_hull_meV_per_atom": 78, "cohesive_energy_eV_per_atom": 4.04, "band_gap_eV": 0.0, "states_at_fermi_level_per_eV_per_atom": 0.64, "unenhanced_sommerfeld_coefficient_mJ_per_K2_per_mol_of_atoms": 1.5, "density_g_per_cm3": 6.84, "volume_Å3_per_atom": 18.03, "magnetic_order": "none", "dimensions_of_bonding": 3, "is_polar": false, "nearest_neighbours_Å": {"Ni–Ge": 2.41, "Ni–In": 2.55, "Sr–Ni": 3.2}, "neighbours": {"Sr": "8 Ni (4 at 3.20 and 4 at 3.23 Å), 6 Ge (4 at 3.26 and 2 at 3.35 Å) and 2 In at 3.35 Å [1 more Ge at 3.52 Å]", "Ni1 and Ni2": "4 Ge at 2.41 Å, 4 Ni at 3.01 Å and 4 Sr at 3.20 Å", "Ni3": "3 Ge (1 at 2.42 and 2 at 2.55 Å), 2 In at 2.55 Å and 4 Sr at 3.23 Å", "In": "4 Ni at 2.55 Å, 4 Ge at 3.01 Å and 4 Sr at 3.35 Å [distorted cuboctahedron]", "Ge1": "4 Ni at 2.55 Å, 4 In at 3.01 Å and 4 Sr at 3.35 Å [distorted cuboctahedron]", "Ge2": "5 Ni (4 at 2.41 and 1 at 2.42 Å) and 4 Sr at 3.26 Å [1 more Sr at 3.52 Å]"}, "shortest_distances_of_other_pairs_Å": {"Ge–Ge": 3.77}, "lowest_mixture_of_other_formulas": [{"formula": "SrNi5Ge3", "space_group": "Cmcm", "share_of_atoms": 0.45, "formation_energy_eV_per_atom": -0.428, "structure_is_from": "Alexandria"}, {"formula": "SrNi2Ge2", "space_group": "I4/mmm", "share_of_atoms": 0.25, "formation_energy_eV_per_atom": -0.521, "structure_is_from": "the Materials Project"}, {"formula": "SrIn2", "space_group": "P6_3/mmc", "share_of_atoms": 0.15, "formation_energy_eV_per_atom": -0.621, "structure_is_from": "the Materials Project"}, {"formula": "SrNiGe", "space_group": "Pnma", "share_of_atoms": 0.15, "formation_energy_eV_per_atom": -0.551, "structure_is_from": "the Materials Project"}], "energy_above_that_mixture_meV_per_atom": 78}, "notes_on_the_results": {"notes": ["The formation energy is relative to fcc Sr (ferromagnetic in r²SCAN, unlike the real metal; the moments lower that metal by about 8 meV per Sr atom), ferromagnetic fcc Ni, tetragonal In and diamond Ge.", "No lower state came from starting with parallel or opposed spins."]}, "run_times": {"relaxation_and_ground_state": ["The learned potential PET-OMat, first guess at the structure, which DFT may not use (10 atoms): 8 s on 4 vCPUs (Intel Xeon).", "r²SCAN single point, 11 runs (10 atoms): from 11 s (196 k-points, light settings) to 21 s (486 k-points) on 4 vCPUs (AMD EPYC), summing to 3.0 min.", "r²SCAN single point, 2 runs (20 atoms, spin-polarised, light settings): 10 s (98 k-points) and 27 s (128 k-points) on 16 vCPUs (AMD EPYC).", "r²SCAN relaxation (10 atoms, 216 k-points, 5 steps): 25 s on 4 vCPUs (AMD EPYC).", "r²SCAN single point with band energies (10 atoms, 256 k-points, bands at 126 k-points): 14 s on 16 vCPUs (AMD EPYC).", "Together these used 28 vCPU-minutes."]}}